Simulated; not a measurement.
{"formula": "ScHf3P4", "space_group": "P2/c", "property": "plasma frequency and Fermi velocity", "method": {"name": "r²SCAN", "program": "The DFT code and BoltzTraP2 26.3.1", "known_error": "In our tests on 28 metals, its plasma frequencies missed the measured ones by 13% in the median and were mostly too high, most of all in the magnets Fe and FeSn, at 1.7 and 2.6 times the measured."}, "notes": ["BoltzTraP2 interpolated the bands from 11647 irreducible k-points. The sums over the Fermi surface are at 300 K, without spin–orbit coupling. The plasma frequency is Drude's, unscreened. All electrons are taken to have one mean free path λ, which isn't calculated. Correlations that make electrons heavier are left out."], "structure": {"cell": {"a": 6.421, "b": 7.414, "c": 6.411, "beta": 109.35}, "sites": [["Sc", "2e", 0, 0.125, 0.25], ["Hf", "2e", 0, 0.624, 0.25], ["Hf", "2f", 0.5, 0.3762, 0.25], ["Hf", "2f", 0.5, 0.8736, 0.25], ["P", "4g", 0.2511, 0.1256, 0.0007], ["P", "4g", 0.2505, 0.3751, 0.4998]], "relaxed_in": "r²SCAN", "starting_structure": "a calculated one from the Alexandria database"}, "values": {"plasma_frequency_eV": 5.04, "rms_fermi_velocity_1e5_m_per_s": 6.97, "resistivity_times_mean_free_path_1e-16_ohm_m2": 14.6, "lowest_plasma_frequency_eV": 4.47, "highest_plasma_frequency_eV": 5.36, "resistivity_times_mean_free_path_along_best_axis_1e-16_ohm_m2": 13.3, "resistivity_times_mean_free_path_along_worst_axis_1e-16_ohm_m2": 16.9}, "ground_state": {"method": "r²SCAN", "program": "dft", "energy_above_hull_meV_per_atom": 36, "magnetic_order": "none"}, "notes_on_the_results": {"notes": ["The plasma frequency is 5.36 eV at 7° from [101], 5.25 along b and 4.47 at 7° from [10−1], with a root mean square of 5.04. On their own k-mesh, these sums have 0.36 states per eV and atom at the Fermi level.", "The resistivity times λ is 13.3 × 10⁻¹⁶ Ω m² at 10° from [101], 14.1 along b and 16.9 at 10° from [10−1], with a harmonic mean of 14.6."]}, "run_times": {"this_property": ["r²SCAN single point with band energies, 24 runs (16 atoms, 160 k-points): from 19 s (bands at 87 k-points) to 99 s (bands at 1,165 k-points) on 16 vCPUs (AMD EPYC), summing to 23 min.", "BoltzTraP2, band interpolation and Boltzmann transport, 4 runs (16 atoms, 8 bands): from 4 s (87 irreducible k-points) to 13 s (1,510 irreducible k-points) on 4 vCPUs (AMD EPYC), summing to 32 s.", "BoltzTraP2, band interpolation and Boltzmann transport, 2 runs (16 atoms, 8 bands): 47 s (4,207 irreducible k-points) and 6.8 min (11,647 irreducible k-points) on 32 vCPUs (AMD EPYC).", "Together these used 10 vCPU-hours."]}}